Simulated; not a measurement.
{"formula": "YFe2Si2", "space_group": "I4/mmm", "property": "electric field gradients and quadrupole couplings", "method": {"name": "r²SCAN", "program": "dft", "known_error": "In our tests on 74 crystals, none a known magnet or with a U, 83 quadrupole couplings lay typically 10% from the measured ones, but small ones can be far off, and in four salts with nearly degenerate d orbitals Fe's Mössbauer splittings were mostly 1.6 to 3 times too large."}, "notes": ["The gradients are for atoms at rest. Vzz is the tensor's principal value of largest size.", "The gradients are those of the magnetic state, whose order, uneven filling of the orbitals or slight distortion can give a site a gradient or an asymmetry that the structure's symmetry forbids. Where it makes a site's atoms differ, the largest is given.", "The remaining notes are on the crystal's structure and ground state.", "r²SCAN can give a metal moments that are too large, or that the real one lacks, and can choose the wrong order."], "caution": "Some of these results are doubtful; see the notes after them.", "values": {"sites": {"Y": {"Vzz_1e21_V_per_m2": -1.19, "asymmetry": 0.0}, "Fe": {"Vzz_1e21_V_per_m2": -1.03, "asymmetry": 0.0, "Vzz_axis": "along c"}, "Si": {"Vzz_1e21_V_per_m2": 1.5, "asymmetry": 0.0}}}, "structure": {"cell": {"a": 3.863, "c": 10.456}, "sites": [["Y", "2a", 0, 0, 0], ["Fe", "4d", 0, 0.5, 0.25], ["Si", "4e", 0, 0, 0.3857]], "relaxed_in": "r²SCAN", "starting_structure": "a calculated one from the Materials Project"}, "ground_state": {"method": "r²SCAN", "program": "dft", "energy_above_hull_meV_per_atom": 0, "magnetic_order": "ferromagnetic"}, "notes_on_the_results": {"notes": ["By Löwdin's projections, Fe's d orbitals hold 6.77 electrons, and dxy + dx²−y² − (dxz + dyz)/2 − dz² is −0.08, with z along the axis of Vzz. These counts move charge from anions to cations, so they compare only between sites with like neighbours, and to about 0.03 electron. A positive imbalance makes Vzz more positive, but uneven p orbitals, which aren't counted, often outweigh it.", "At Y and Si, a coarser mesh of k-points may change the gradient by up to a quarter, or by 0.04 × 10²¹ V/m² where it is small.", "The remaining notes are on the crystal's structure and ground state.", "Learned potentials relaxed some other structures of this formula and put them higher, and DFT didn't calculate them, so one may still be lower."]}, "run_times": {"this_property": ["r²SCAN single point with electric field gradients (5 atoms, 5,400 k-points, spin-polarised): 39 s on 16 vCPUs (AMD EPYC).", "r²SCAN single point with electric field gradients (5 atoms, 2,304 k-points, spin-polarised): 36 s on 4 vCPUs (AMD EPYC).", "r²SCAN single point (5 atoms, 1,125 k-points, spin-polarised): 42 s on 4 vCPUs (Intel Xeon).", "Together these used 16 vCPU-minutes."]}}